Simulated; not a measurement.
{"formula": "InSb3", "space_group": "Cmcm", "property": "relaxed structure and formation energy", "method": {"name": "r²SCAN+rVV10", "program": "dft"}, "notes": ["A learned potential took the relaxation's first steps, and DFT finished it. No distortion of lower symmetry was looked for, except any that an order of spins or orbitals brings, so the crystal may be unstable against one.", "The values with spin–orbit coupling rest on a further run, with no atom moved. All the others leave it out.", "The hull is built from a list of measured and predicted phases of these elements, in the same method. Most of those were relaxed by a learned potential and then loosely by DFT, which in a few left the potential's cell as it was.", "The states at the Fermi level are averaged over about 0.1 eV.", "A label such as Sb1 counts that element's sites, in the structure's order.", "The formation energy is relative to fcc In and rhombohedral Sb."], "caution": "Some of these results are doubtful; see the notes after them.", "structure": {"cell": {"a": 8.662, "b": 8.976, "c": 6.017}, "sites": [["In", "4c", 0, 0.2319, 0.25], ["Sb", "4c", 0, 0.7292, 0.25], ["Sb", "8g", 0.2414, 0.5126, 0.25]], "relaxed_in": "r²SCAN+rVV10", "before_relaxation": {"source": "a calculated one from the Alexandria database", "space_group": "Cmcm", "cell": {"a": 8.767, "b": 8.919, "c": 6.139}, "sites": [["In", "4c", 0, 0.2347, 0.25], ["Sb", "4c", 0, 0.7329, 0.25], ["Sb", "8g", 0.2435, 0.5068, 0.25]]}}, "values": {"formation_energy_eV_per_atom": -0.027, "energy_above_hull_meV_per_atom": 73, "cohesive_energy_eV_per_atom": 2.79, "band_gap_eV": 0.0, "states_at_fermi_level_per_eV_per_atom": 0.39, "unenhanced_sommerfeld_coefficient_mJ_per_K2_per_mol_of_atoms": 0.91, "density_g_per_cm3": 6.82, "volume_Å3_per_atom": 29.24, "magnetic_order": "none", "formation_energy_with_spin_orbit_eV_per_atom": -0.029, "band_gap_with_spin_orbit_eV": 0.0, "states_at_fermi_level_with_spin_orbit_per_eV_per_atom": 0.39, "dimensions_of_bonding": 3, "is_polar": false, "nearest_neighbours_Å": {"Sb–Sb": 2.86, "In–Sb": 2.98}, "neighbours": {"In": "6 Sb (2 at 2.98, 2 at 3.03 and 2 at 3.27 Å) [octahedron, angles 79 to 97°]", "Sb1": "4 Sb (2 at 2.86 and 2 at 3.39 Å) and 2 In at 3.03 Å", "Sb2": "4 Sb (1 at 2.86, 2 at 3.02 and 1 at 3.39 Å) and 2 In at 2.98 and 3.27 Å"}, "lowest_mixture_of_other_formulas": [{"formula": "InSb", "space_group": "F-43m", "share_of_atoms": 0.5, "formation_energy_eV_per_atom": -0.201, "structure_is_from": "the Materials Project"}, {"formula": "Sb", "share_of_atoms": 0.5}], "energy_above_that_mixture_meV_per_atom": 73}, "notes_on_the_results": {"notes": ["Another structure of this formula, one built by analogy with a form of InP₃, in space group R-3m, lies 3 meV per atom above the crystal, which counts as a tie, and has nearly the same volume.", "No moments survive from a start with parallel spins."], "on_the_method": {"known_error": "On compounds with a large volume per atom in our tests, it missed measured formation enthalpies by 0.06 eV per atom and volumes by 1.7% on average. Its competing phases and elements may have used any of our builds. Put on one zero, their energies agreed within 0.13 meV per atom in nine of ten, but about one magnetic run in fifty ended in another state."}}, "run_times": {"relaxation_and_ground_state": ["The learned potential PET-MAD, first guess at the structure, which DFT may not use (8 atoms): 13 s on 4 vCPUs (Intel Xeon).", "r²SCAN+rVV10 single point, 4 runs (8 atoms): from 14 s (36 k-points, spin-polarised) to 29 s (128 k-points, spin-polarised, light settings) on 4 vCPUs (Intel Xeon), summing to 83 s.", "r²SCAN+rVV10 relaxation, 2 runs (8 atoms): 19 s (150 k-points, 8 steps) and 41 s (360 k-points, 7 steps) on 16 vCPUs (Intel Xeon).", "r²SCAN+rVV10 single point with band energies (8 atoms, 200 k-points, bands at 166 k-points): 12 s on 16 vCPUs (Intel Xeon).", "r²SCAN+rVV10 single point with density of states (8 atoms, 108 k-points, 864-point k-mesh for the density of states): 11 s on 16 vCPUs (Intel Xeon).", "r²SCAN+rVV10+SOC single point with density of states (8 atoms, 108 k-points, 864-point k-mesh for the density of states): 21 s on 16 vCPUs (AMD EPYC).", "Together these used 34 vCPU-minutes."]}}